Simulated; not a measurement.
{"formula": "CuIn0.625Ga0.375Se2", "space_group": "I-42d", "property": "random alloy", "of": {"alloy": "CuIn1-xGaxSe2", "x": 0.375}, "method": {"name": "r²SCAN on a special quasirandom cell of 96 atoms, at 0 K and without the entropy of mixing; the gap is HSE06's without spin–orbit coupling, self-consistent on one k-point, plus what a dense mesh adds in the end members, and with degenerate band edges averaged", "program": "The DFT code, and icet 4.0 for the arrangement", "known_error": "In our tests on 14 alloys of tetrahedral semiconductors, the gap (with spin–orbit coupling, where that was calculated) was on average 0.2 eV narrower than the measured one (mostly at low temperature); outside the nitrides the bowing was on average 0.1 eV off, and usually too small; and six alloys' interaction parameters lay on average 0.03 eV from those fitted to phase diagrams, usually above."}, "notes": ["The gap with spin–orbit coupling is HSE06's, less the 0.04 eV that the coupling takes from the end members' gaps in r²SCAN, in proportion.", "The distances are means over each shared site's 4 nearest atoms.", "Our list of phases has no other structure of this formula, so none was compared."], "values": {"band_gap_eV": 0.96, "band_gap_with_spin_orbit_eV": 0.92, "gap_type": "direct", "valence_top_at": "Γ", "conduction_bottom_at": "Γ", "bowing_at_this_x_eV": 0.08, "end_members_gaps_in_this_structure_eV": {"CuInSe2": 0.75, "CuGaSe2": 1.35}, "mixing_energy_meV_per_atom": 4.7, "interaction_parameter_eV_per_shared_site": 0.081, "formation_energy_eV_per_atom": -0.56, "density_g_per_cm3": 5.64, "volume_Å3_per_atom": 23.51, "volume_above_vegards_law_percent": 0.0, "mean_nearest_neighbour_distances_Å": {"In–Se": 2.61, "Ga–Se": 2.45}}, "structure": {"cell": {"a": 5.726, "c": 11.473}, "sites": [["Cu", "4a", 0, 0, 0], [{"In": 0.625, "Ga": 0.375}, "4b", 0, 0, 0.5], ["Se", "8d", 0.2299, 0.25, 0.125]], "relaxed_in": "r²SCAN", "starting_structure": "one between the relaxed CuInSe2 and CuGaSe2, both begun in the structure of CuInSe2, which is a measured one from the Crystallography Open Database"}, "ground_state": {"method": "r²SCAN", "program": "dft", "energy_above_hull_meV_per_atom": 5}, "notes_on_the_results": {"notes": ["The structure is the supercell's average, in CuInSe2's symmetry, and the atoms lie up to 0.19 Å from its sites. A learned potential took the relaxation's first steps, and DFT finished it.", "The formation energy is relative to fcc Cu, tetragonal In, α-Ga and trigonal Se."]}, "run_times": {"this_property": ["r²SCAN single point, 10 runs (8 atoms): from 11 s (96 k-points) to 2.1 min (200 k-points, spin-polarised, light settings) on 4 vCPUs (Intel Xeon), summing to 4.9 min.", "r²SCAN relaxation, 2 runs (8 atoms, 4 steps): 45 s (200 k-points) and 45 s (5×5×5 k-mesh) on 4 vCPUs (Intel Xeon).", "r²SCAN relaxation (96 atoms, 2×2×2 k-mesh, 4 steps): 20 min on 16 vCPUs (AMD EPYC).", "r²SCAN single point with band energies, 6 runs (8 atoms): from 7 s (12 k-points, bands at 1 k-point) to 34 s (245 k-points, bands at 105 k-points) on 4 vCPUs, summing to 1.8 min.", "r²SCAN single point with band energies, 2 runs: 39 s (8 atoms, 245 k-points, bands at 336 k-points) and 88 s (96 atoms, 1 k-point, bands at 1 k-point) on 16 vCPUs.", "The learned potential PET-MAD, relaxations of the shaken end members, with the choice of their supercell (96 atoms): 31 s on 4 vCPUs (Intel Xeon).", "HSE06 single point with band energies, 4 runs (8 atoms, bands at 1 k-point): from 34 s (12 k-points) to 93 s (5×5×5 k-mesh) on 16 vCPUs, summing to 3.9 min.", "icet and the learned potential PET-MAD, search for a special quasirandom structure, and its relaxation to start DFT from (96 atoms): 33 s on 4 vCPUs (Intel Xeon).", "r²SCAN+SOC single point with band energies, 2 runs (8 atoms, 12 k-points, bands at 1 k-point): 42 to 52 s each on 4 vCPUs (Intel Xeon).", "HSE06 single point with unfolded bands (96 atoms, 1 k-point, bands at 1 k-point): 15 min on 32 vCPUs (AMD EPYC).", "Together these used 16 vCPU-hours.", "Its runs, timed or not, include those on its pure end members."]}}